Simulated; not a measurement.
{"formula": "C10H8Br2N2Pd", "space_group": "C2/c", "property": "electric field gradients and quadrupole couplings", "method": {"name": "r²SCAN+rVV10", "program": "dft", "known_error": "In our tests on 74 crystals, 83 quadrupole couplings of various elements lay typically 10% from the measured ones, and within 25% four times in five, though small ones can be far off."}, "notes": ["The gradients are for atoms at rest. Vzz is the tensor's principal value of largest size. A coupling is the size of eQVzz/h, for the isotope's tabulated quadrupole moment Q (Stone, IAEA, INDC(NDS)-0833, 2021). A site's number counts its element's sites in the structure's order.", "Our tests had no ²H, and no ¹⁴N in a molecule. Where water or a CH₃, NH₃ or NH₄ group turns, a measured coupling is an average, and can be far smaller.", "The remaining notes are on the crystal's structure and ground state.", "In a crystal of molecules, the gap in r²SCAN+rVV10 was typically 35 to 45% narrower than by G₀W₀ in our tests."], "caution": "Some of these results are doubtful; see the notes after them.", "values": {"sites": {"N": {"Vzz_1e21_V_per_m2": -4.0, "asymmetry": 0.11, "isotope": "14N", "quadrupole_coupling_size_MHz": 1.98, "highest_NQR_line_MHz": 1.54}, "H1": {"Vzz_1e21_V_per_m2": 2.76, "asymmetry": 0.08, "isotope": "2H", "quadrupole_coupling_size_MHz": 0.191, "highest_NQR_line_MHz": 0.147}, "H2": {"Vzz_1e21_V_per_m2": 2.73, "asymmetry": 0.07, "isotope": "2H", "quadrupole_coupling_size_MHz": 0.189, "highest_NQR_line_MHz": 0.145}, "H3": {"Vzz_1e21_V_per_m2": 2.89, "asymmetry": 0.04, "isotope": "2H", "quadrupole_coupling_size_MHz": 0.199, "highest_NQR_line_MHz": 0.152}, "H4": {"Vzz_1e21_V_per_m2": 2.77, "asymmetry": 0.06, "isotope": "2H", "quadrupole_coupling_size_MHz": 0.191, "highest_NQR_line_MHz": 0.146}, "Pd": {"Vzz_1e21_V_per_m2": null}, "C1": {"Vzz_1e21_V_per_m2": -2.39, "asymmetry": 0.66}, "C2": {"Vzz_1e21_V_per_m2": 3.44, "asymmetry": 0.26}, "C3": {"Vzz_1e21_V_per_m2": -3.15, "asymmetry": 0.93}, "C4": {"Vzz_1e21_V_per_m2": 3.89, "asymmetry": 0.03}, "C5": {"Vzz_1e21_V_per_m2": 3.21, "asymmetry": 0.13}, "Br": {"Vzz_1e21_V_per_m2": 41.5, "asymmetry": 0.11, "Vzz_axis": "towards a neighbouring Pd", "isotope": "79Br", "quadrupole_coupling_size_MHz": 310, "highest_NQR_line_MHz": 155}}}, "structure": {"cell": {"a": 16.785, "b": 9.354, "c": 7.197, "beta": 110.89}, "sites": [["N", "8f", 0.0776, 0.0346, 0.3841], ["H", "8f", 0.0566, 0.3245, 0.8665], ["H", "8f", 0.1817, 0.151, 0.5544], ["H", "8f", 0.2001, 0.3065, 0.1214], ["H", "8f", 0.2321, 0.4359, 0.7881], ["Pd", "4e", 0, 0.2013, 0.25], ["C", "8f", 0.0425, 0.0962, 0.8258], ["C", "8f", 0.0857, 0.2206, 0.9101], ["C", "8f", 0.1568, 0.0437, 0.5182], ["C", "8f", 0.1668, 0.2102, 0.0526], ["C", "8f", 0.2037, 0.0765, 0.1048], ["Br", "8f", 0.0998, 0.3859, 0.4288]], "relaxed_in": "r²SCAN+rVV10", "starting_structure": "a measured one from the Crystallography Open Database"}, "ground_state": {"method": "r²SCAN+rVV10", "program": "dft", "energy_above_hull_meV_per_atom": 240, "magnetic_order": "none"}, "notes_on_the_results": {"notes": ["In 10²¹ V/m², Vzz comes out as −11.6 (asymmetry 0.04) at Pd. That isn't given as a value, since it's what is left of large parts that cancel, on which our codes have disagreed.", "Among the atoms of Br, Vzz lies along 2 different directions.", "By Löwdin's projections, Br's p orbital along the axis of Vzz holds 1.59 electrons, and the two across it 1.95 each on average. These counts move charge from anions to cations, so they compare only between sites with like neighbours, and to about 0.03 electron. In our tests such counts followed large changes of a gradient, but not always those of about 10%.", "Where the asymmetry is near 1, Vzz's sign and axis say little."]}, "run_times": {"this_property": ["r²SCAN+rVV10 single point with electric field gradients (46 atoms, 80 k-points): 17 s on 16 vCPUs (AMD EPYC).", "r²SCAN+rVV10 single point (46 atoms, 80 k-points): 23 s on 16 vCPUs (AMD EPYC).", "Together these used 11 vCPU-minutes."]}}